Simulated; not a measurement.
{"formula": "SrPt2Si2", "space_group": "P4/nmm", "property": "plasma frequency and Fermi velocity", "method": {"name": "r²SCAN", "program": "The DFT code and BoltzTraP2 26.3.1", "known_error": "In our tests on 28 metals, its plasma frequencies missed the measured ones by 13% in the median and were mostly too high, most of all in the magnets Fe and FeSn, at 1.7 and 2.6 times the measured."}, "notes": ["BoltzTraP2 interpolated the bands from 288 irreducible k-points. The sums over the Fermi surface are at 300 K, without spin–orbit coupling. The plasma frequency is Drude's, unscreened. All electrons are taken to have one mean free path λ, which isn't calculated. Correlations that make electrons heavier are left out."], "caution": "The crystal's structure or ground state is in some doubt; see the notes after the results.", "structure": {"origin_choice": 2, "cell": {"a": 4.297, "c": 9.926}, "sites": [["Sr", "2c", 0.25, 0.25, 0.2548], ["Pt", "2a", 0.75, 0.25, 0], ["Pt", "2c", 0.25, 0.25, 0.622], ["Si", "2b", 0.75, 0.25, 0.5], ["Si", "2c", 0.25, 0.25, 0.8736]], "relaxed_in": "r²SCAN", "starting_structure": "a calculated one from the Open Quantum Materials Database"}, "values": {"plasma_frequency_eV": 4.95, "rms_fermi_velocity_1e5_m_per_s": 6.45, "resistivity_times_mean_free_path_1e-16_ohm_m2": 13.2, "lowest_plasma_frequency_eV": 2.65, "highest_plasma_frequency_eV": 5.77, "resistivity_times_mean_free_path_along_best_axis_1e-16_ohm_m2": 9.69, "resistivity_times_mean_free_path_along_worst_axis_1e-16_ohm_m2": 48.8}, "ground_state": {"method": "r²SCAN", "program": "dft", "energy_above_hull_meV_per_atom": 29, "magnetic_order": "none"}, "notes_on_the_results": {"notes": ["The plasma frequency is 5.77 eV in the ab plane and 2.65 along c, with a root mean square of 4.95. On their own k-mesh, these sums have 0.41 states per eV and atom at the Fermi level.", "The resistivity times λ is 9.69 × 10⁻¹⁶ Ω m² in the ab plane and 48.8 along c, with a harmonic mean of 13.2.", "The remaining notes are on the crystal's structure and ground state.", "The crystal lies 29 meV per atom above another structure of this formula, one from our own calculations in space group C2/c."]}, "run_times": {"this_property": ["r²SCAN single point with band energies (10 atoms, 256 k-points, bands at 50 k-points): 18 s on 4 vCPUs (AMD EPYC).", "r²SCAN single point with band energies, 4 runs (10 atoms, 256 k-points): from 7 s (bands at 126 k-points) to 13 s (bands at 320 k-points) on 16 vCPUs (AMD EPYC), summing to 44 s.", "BoltzTraP2, band interpolation and Boltzmann transport, 3 runs (10 atoms, 7 bands): from 6 s (50 irreducible k-points) to 9 s (288 irreducible k-points) on 4 vCPUs (AMD EPYC), summing to 21 s.", "Together these used 14 vCPU-minutes."]}}